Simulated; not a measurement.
{"reaction": "GaEt3 + H2O → GaEt2(OH) + C2H6", "what": "Exchange of Et in triethylgallium (TEGa) with H2O, in the gas", "ligands": {"Et": "ethyl", "OH": "hydroxo"}, "about": "Each species is calculated as one uncharged molecule in vacuum, in its lowest form found, whatever its form in a real solid, liquid or vapour. Molecules are chosen to fill series, and some have never been made.", "series": ["Exchange of Et in MEt3 with H2O, in the gas", "Exchange of X in GaX3 with H2O, in the gas", "Exchange of Et in GaEt3 with a co-reactant, in the gas"], "method": {"program": "The DFT code, in Gaussian basis sets, with all electrons and scalar relativity (X2C).", "structures": "Shapes, conformers and spins were searched with the learned potential OrbMol-v2. The lowest few of each spin were then relaxed in PBE0-D3(BJ), which also gave the harmonic vibrations. That used x2c-TZVPPall on C and H, and the energies' basis on other atoms.", "energies": "Single points on those structures, each with a search for lower electronic states, in x2c-TZVPPall (quadruple zeta from K on) with added diffuse functions, and with no counterpoise correction. Open shells are unrestricted, and so is a singlet where that lowers it. Each species has the spin that is lowest in ωB97M-V, which is the main method. ωB97M(2) is a double hybrid.", "CCSD(T)": "On restricted Hartree–Fock orbitals, in x2c-TZVPPall, plus MP2's change on going to x2c-QZVPPall with added diffuse functions. Hf to Hg instead have cc-pwCVTZ-PP and cc-pwCVQZ-PP, with core potentials. The valence is correlated, with any shells just under it, and the rest is frozen. It isn't extrapolated to a complete basis.", "thermal_terms": "An ideal gas at 1 bar, of rigid rotors with PBE0-D3(BJ)'s unscaled harmonic vibrations. The entropy of modes under about 100 cm⁻¹ is damped by Grimme's formula. Only one conformer counts, so entropies and free energies of floppy molecules are rough. All the methods share these terms, and the spin–orbit shift.", "charges_and_bond_orders": "Intrinsic charges and spin populations come from the DFT code's own form of intrinsic atomic orbitals, and bond orders are Wiberg–Mayer indices in similar orbitals.", "spin_orbit_coupling": "Only degenerate radicals' first-order lowering is counted, from their PBE0 orbitals, or for a free atom from the DFT code's built-in PBE atom."}, "check_against_measurements": "This reaction counts as unchecked, as the check had too few cases like it. On 30 measured exchange enthalpies (nearly all the mean, per ligand, of replacing all of a centre's halides, methyls or hydrides with HF or water), ωB97M-V is off by a mean of 5 kJ/mol (11%), and passes the marks that were set beforehand.", "check_of_the_search": "Of 139 random reactions that were searched again, with 2.5 times the effort and other random starts, 0 of 263 species and 2 of 32 saddles came out over 4 kJ/mol lower. The largest fall in a barrier was 41 kJ/mol (13%). The reaction enthalpies moved by a mean of 0.1 kJ/mol (0.04%). That leaves out 1 whose repeat hadn't ended.", "products_less_reactants": {"enthalpy_at_298_K_kJ_per_mol": {"ωB97M-V": -88.5, "PBE0-D3(BJ)": -85.8, "r²SCAN-D4": -95.8, "ωB97M(2)": -92.5, "CCSD(T)": -89.2}, "agreement": "The 5 values agree on its sign. They span 10 kJ/mol, or 11% of ωB97M-V's.", "its_parts_kJ_per_mol": {"ωB97M-V electronic energy": -92.2, "spin–orbit shift": 0.0, "PBE0-D3(BJ) zero-point energy": 7.8, "heating to 298 K": -4.1}, "PBE0-D3(BJ)_entropy_at_298_K_J_per_mol_K": 5, "ωB97M-V_Gibbs_energy_at_1_bar_kJ_per_mol": {"298 K": -90, "500 K": -92, "700 K": -94}, "D3(BJ)_dispersion's_part_of_PBE0's_value_kJ_per_mol": 5.8}, "barrier": {"path": "One step, in the reactant's spin, in which one molecule of the co-reactant binds to the centre, and passes a hydrogen to the leaving ligand's donor atom. No other mechanism was searched, and one may be faster. Any complex of the two reactants isn't calculated here. Where a Lewis acid meets a base such as NH3 or H2O, the barrier from their complex can be higher by 100 kJ/mol or more.", "search": "It's the lowest found in 32 tries with the learned potential OrbMol-v2, refined in PBE0-D3(BJ). Only the potential's own saddle, which lies close by, was followed downhill to both sides.", "check_against_measurements": "This kind of step is unchecked, as the check had no such case. A check on 9 measured activation energies (of β-hydride elimination from alkyls of B, Al and Ga, and of the decay of SiH4, Si2H6 and GeH4) missed its marks, as only 5 gave a saddle in PBE0. With ωB97M-V added for such saddles, 9 of the same cases give one, and ωB97M-V is off by a mean of 10 kJ/mol (6.3%), and most on Si2H6, whose saddle lies under its products. Its changes between like molecules are 83% off, and too few are clear for a verdict.", "from_the_separate_reactants_to_the_saddle_without_tunnelling": {"enthalpy_at_298_K_kJ_per_mol": {"ωB97M-V": 42.7, "PBE0-D3(BJ)": 34.2, "r²SCAN-D4": 22.6, "ωB97M(2)": 44.0, "CCSD(T)": 45.3}, "agreement": "The 5 values agree on its sign. They span 23 kJ/mol, or 53% of ωB97M-V's.", "its_parts_kJ_per_mol": {"ωB97M-V electronic energy": 48.1, "spin–orbit shift": 0.0, "PBE0-D3(BJ) zero-point energy": 1.1, "heating to 298 K": -6.5}, "PBE0-D3(BJ)_entropy_at_298_K_J_per_mol_K": -155, "ωB97M-V_Gibbs_energy_at_1_bar_kJ_per_mol": {"298 K": 89, "500 K": 120, "700 K": 150}, "D3(BJ)_dispersion's_part_of_PBE0's_value_kJ_per_mol": -10.9}, "saddle_in_PBE0-D3(BJ)": {"imaginary_wavenumber_cm⁻¹": 1330, "breaking": [{"bond": "O–H", "length_Å": 1.222, "order": 0.4}, {"bond": "Ga–C", "length_Å": 2.226, "order": 0.41}], "forming": [{"bond": "C–H", "length_Å": 1.439, "order": 0.36}, {"bond": "Ga–O", "length_Å": 2.024, "order": 0.42}], "moving_hydrogen's_intrinsic_charge_e": 0.32, "centre's_intrinsic_charge_e": 0.93, "atoms_Å": "Ga 0.000 0.000 0.000; C 1.275 -2.080 -1.647; C 1.505 -0.691 -1.063; H 1.113 -2.825 -0.863; H 0.403 -2.104 -2.305; H 2.130 -2.423 -2.237; H 1.706 0.028 -1.864; H 2.396 -0.688 -0.430; C -1.462 1.426 2.102; C -0.054 1.093 1.624; H -1.451 2.001 3.032; H -2.045 0.521 2.280; H -2.006 2.019 1.363; H 0.492 0.543 2.398; H 0.524 2.006 1.448; C -1.532 0.215 -2.857; C -1.592 0.670 -1.404; H -2.054 -0.735 -2.998; H -1.985 0.936 -3.542; H -0.501 0.063 -3.185; H -2.619 0.905 -1.102; H -1.081 1.639 -1.297; O -1.422 -1.429 0.183; H -1.649 -0.534 -0.618; H -1.210 -2.246 -0.275"}}, "rates": {"method": "Transition-state theory for this one path, with no tunnelling or recrossing, for a free precursor molecule in 100 Pa of the co-reactant. It's capped where the step or its reverse would outrun the collisions of hard spheres 5 Å across. Where the two bind by over about 90 kJ/mol, most of the precursor can be held as their complex, and reacts more slowly than this. It's the forward rate alone, in the high-pressure limit, so a small molecule at a reactor's pressure can be far slower, and a surface far faster. The rates aren't checked against measurements, and an error of 10 kJ/mol changes one 8-fold at 300 °C. The methods share their entropies, whose error can be tenfold too, and isn't in the spread.", "200 °C": {"log10_of_the_rate_per_s": {"ωB97M-V": -2.8, "PBE0-D3(BJ)": -1.8, "r²SCAN-D4": -0.5, "ωB97M(2)": -2.9, "CCSD(T)": -3.1}, "spread_across_methods_in_powers_of_ten": 2.5, "in_ωB97M-V": {"set_by": "the saddle", "ΔH_kJ_per_mol": 43, "log10_of_the_prefactor_of_exp(−ΔH/RT)_per_s": 1.9}}, "300 °C": {"log10_of_the_rate_per_s": {"ωB97M-V": -1.8, "PBE0-D3(BJ)": -1.1, "r²SCAN-D4": 0.0, "ωB97M(2)": -1.9, "CCSD(T)": -2.1}, "spread_across_methods_in_powers_of_ten": 2.1, "in_ωB97M-V": {"set_by": "the saddle", "ΔH_kJ_per_mol": 43, "log10_of_the_prefactor_of_exp(−ΔH/RT)_per_s": 2.1}}, "400 °C": {"log10_of_the_rate_per_s": {"ωB97M-V": -1.1, "PBE0-D3(BJ)": -0.5, "r²SCAN-D4": 0.4, "ωB97M(2)": -1.2, "CCSD(T)": -1.4}, "spread_across_methods_in_powers_of_ten": 1.8, "in_ωB97M-V": {"set_by": "the saddle", "ΔH_kJ_per_mol": 44, "log10_of_the_prefactor_of_exp(−ΔH/RT)_per_s": 2.2}}}, "species": [{"species": "GaEt3", "name": "triethylgallium (TEGa)", "formula": "C6H15Ga", "spin": "singlet", "starts_relaxed": {"by the learned potential": 32, "by DFT, until clearly higher": 3}, "in_PBE0-D3(BJ)": {"bonds_to_the_centre": [{"ligand": "Et", "count": 3, "distances_Å": {"Ga–C": 1.974}, "bond_order": 0.86, "relaxed_force_constant_N_per_m": 217, "ligand's_intrinsic_charge_e": -0.29}], "angles_degrees": {"C–Ga–C": [120]}, "centre's_charge_e": {"intrinsic": 0.88, "Bader": 1.28}, "dipole_moment_D": 0.02, "highest_filled_level_eV": -6.82, "orbital_gap_eV": 6.27, "zero_point_energy_kJ_per_mol": 507.6, "entropy_at_298_K_J_per_mol_K": 442, "strongest_harmonic_infrared_bands_[cm⁻¹,km/mol]": [[552, 59], [561, 51], [3028, 222], [3091, 105], [3107, 108]], "atoms_Å": "Ga 0.000 0.000 0.000; C 2.707 -1.187 0.289; C 1.537 -1.037 -0.676; H 3.120 -0.216 0.574; H 2.404 -1.682 1.215; H 3.526 -1.773 -0.138; H 1.160 -2.021 -0.981; H 1.864 -0.566 -1.610; C -1.190 1.542 2.240; C 0.019 0.703 1.844; H -1.132 1.892 3.275; H -2.121 0.979 2.142; H -1.291 2.427 1.607; H 0.126 -0.157 2.516; H 0.945 1.273 1.975; C -1.428 -0.180 -2.598; C -1.562 0.319 -1.164; H -1.241 -1.256 -2.635; H -2.328 0.012 -3.190; H -0.595 0.302 -3.115; H -2.427 -0.145 -0.675; H -1.778 1.393 -1.146"}}, {"species": "H2O", "name": "water", "formula": "H2O", "smiles": "O", "spin": "singlet"}, {"species": "GaEt2(OH)", "name": "diethyl(hydroxo)gallium", "formula": "C4H11GaO", "spin": "singlet", "starts_relaxed": {"by the learned potential": 32, "by DFT, until clearly higher": 3}, "in_PBE0-D3(BJ)": {"bonds_to_the_centre": [{"ligand": "Et", "count": 1, "distances_Å": {"Ga–C": 1.954}, "bond_order": 0.87, "relaxed_force_constant_N_per_m": 234, "ligand's_intrinsic_charge_e": -0.27}, {"ligand": "Et", "count": 1, "distances_Å": {"Ga–C": 1.965}, "bond_order": 0.84, "relaxed_force_constant_N_per_m": 223, "ligand's_intrinsic_charge_e": -0.29}, {"ligand": "OH", "count": 1, "distances_Å": {"Ga–O": 1.797}, "bond_order": 0.88, "relaxed_force_constant_N_per_m": 339, "ligand's_intrinsic_charge_e": -0.45}], "angles_degrees": {"C–Ga–C": [130], "C–Ga–O": [113, 117]}, "centre's_charge_e": {"intrinsic": 1.01, "Bader": 1.44}, "dipole_moment_D": 1.95, "highest_filled_level_eV": -7.15, "orbital_gap_eV": 6.71, "zero_point_energy_kJ_per_mol": 375.9, "entropy_at_298_K_J_per_mol_K": 408, "strongest_harmonic_infrared_bands_[cm⁻¹,km/mol]": [[410, 74], [664, 114], [812, 111], [3035, 101], [3110, 68]], "atoms_Å": "Ga 0.000 0.000 0.000; C -1.341 -2.592 0.391; C -0.986 -1.287 1.092; H -1.963 -2.422 -0.492; H -1.893 -3.269 1.048; H -0.450 -3.127 0.053; H -0.383 -1.473 1.986; H -1.885 -0.777 1.451; C 1.357 1.111 -2.365; C 0.578 -0.103 -1.876; H 0.768 2.027 -2.285; H 2.270 1.264 -1.784; H 1.656 1.012 -3.412; H 1.170 -1.017 -1.990; H -0.316 -0.263 -2.488; O 0.419 1.496 0.903; H 0.909 2.141 0.393"}}, {"species": "C2H6", "name": "ethane", "formula": "C2H6", "smiles": "CC", "spin": "singlet"}], "run_times": ["search over shapes, conformers and spins, with the learned potential OrbMol-v2, 4 runs (3 to 22 atoms): 12 to 132 s each on 4 vCPUs (AMD EPYC, Intel Xeon).", "PBE0-D3(BJ) relaxations and vibrations, in the DFT code, 2 runs (17 to 22 atoms): 103 to 119 s each on 8 vCPUs (AMD EPYC).", "single points in four functionals, with PBE0's charges and bond orders, in the DFT code, 3 runs (17 to 25 atoms): 57 to 99 s each on 8 vCPUs (AMD EPYC).", "PBE0-D3(BJ) relaxations and vibrations, in the DFT code, 2 runs (3 to 8 atoms): 7 to 12 s each on 4 vCPUs (AMD EPYC).", "single points in four functionals, with PBE0's charges and bond orders, in the DFT code, 2 runs (3 to 8 atoms): 13 to 19 s each on 4 vCPUs (AMD EPYC).", "CCSD(T) in a triple-zeta basis, and MP2 in a quadruple-zeta one, in the DFT code, 2 runs (22 to 25 atoms): 157 to 344 s each on 32 vCPUs (AMD EPYC).", "CCSD(T) in a triple-zeta basis, and MP2 in a quadruple-zeta one, in the DFT code, 2 runs (3 to 8 atoms): 3 to 8 s each on 4 vCPUs (AMD EPYC).", "CCSD(T) in a triple-zeta basis, and MP2 in a quadruple-zeta one, in the DFT code (17 atoms): 97 s on 16 vCPUs (AMD EPYC).", "search for the saddle point, with the learned potential OrbMol-v2 (25 atoms): 366 s on 4 vCPUs (Intel Xeon).", "PBE0-D3(BJ) saddle search and vibrations, in the DFT code (25 atoms): 95 s on 8 vCPUs (AMD EPYC)."]}